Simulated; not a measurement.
{"formula": "K2Mn3Br2Cl6", "space_group": "R-3m", "property": "effective masses", "method": {"name": "r²SCAN+U+rVV10 without spin–orbit coupling or phonons, as the bare bands' conductivity masses, averaged over each edge's carriers at 300 K", "program": "The DFT code and BoltzTraP2 26.3.1", "known_error": "We have no test on magnets, whose masses depend strongly on the functional and the U."}, "notes": ["A carrier's mass is the harmonic mean over directions.", "The distance to the next band is the least at one k-point, among the states within 0.1 eV of the edge.", "Spin–orbit coupling splits a degenerate valence top, and can make the holes' density-of-states mass lighter.", "The moments are held in their order, which a real crystal may have lost at 300 K. Another order, even of nearly the same energy, can halve or double a heavy mass.", "Values are capped at 50 mₑ. A heavier mass is only rough, and the interpolation's noise can make it far too light.", "These masses can depend strongly on the U, and with the same U two codes differed by a quarter in one of our tests. Real carriers in such a crystal may hop as small polarons, which are left out.", "The remaining notes are on the crystal's structure and ground state.", "In our tests on five chlorides and bromides, the gap in r²SCAN with a U was up to 1.5 eV too narrow.", "r²SCAN+U+rVV10 can choose the wrong magnetic order, or give one to a crystal that really has none."], "caution": "The crystal's structure or ground state is in some doubt; see the notes after the results.", "structure": {"cell": {"a": 7.633, "c": 21.09}, "sites": [["K", "6c", 0, 0, 0.3426], ["Mn", "9d", 0.5, 0, 0.5], ["Br", "6c", 0, 0, 0.0898], ["Cl", "18h", 0.1557, 0.8443, 0.2315]], "relaxed_in": "r²SCAN+U+rVV10 (U = 1.7 eV on Mn)", "starting_structure": "a calculated one, made by putting other elements into a structure from the Materials Project or the Crystallography Open Database and relaxing it with the learned potential PET-OMat"}, "values": {"electron_mass_mₑ": 2.7, "electron_masses_by_direction_mₑ": {"in the ab plane": 1.8, "along c": "over 50"}, "electron_density_of_states_mass_mₑ": 6.6, "effective_density_of_conduction_states_at_300_K_per_cm3": 4.3e+20, "distance_to_the_next_conduction_band_of_its_spin_eV": 0.01, "hole_mass_mₑ": 2.5, "hole_masses_by_direction_mₑ": {"in the ab plane": 1.6, "along c": "over 50"}, "hole_density_of_states_mass_mₑ": 9.2, "effective_density_of_valence_states_at_300_K_per_cm3": 7e+20, "distance_to_the_next_valence_band_of_its_spin_eV": 0.0}, "ground_state": {"method": "r²SCAN+U+rVV10", "program": "dft", "energy_above_hull_meV_per_atom": 22, "magnetic_order": "antiferromagnetic", "kind_of_order_is_decided_in_this_method": false}, "notes_on_the_results": {"notes": ["Electrons: 1.80 mₑ in the ab plane and over 340 along c, with a harmonic mean of 2.69. Their density-of-states mass, with all bands and valleys, is 6.61 mₑ. At the edge's own wavevector, the next band of its spin lies 0.01 eV higher. Among the states within 0.1 eV of the edge, that vertical distance is no smaller.", "Holes: 1.64 mₑ in the ab plane and over 1000 along c, with a harmonic mean of 2.46. Their density-of-states mass, with all bands and valleys, is 9.16 mₑ. Two bands of one spin meet at the edge, to within 5 meV.", "The magnetic cell is twice as large as the crystal's primitive cell. That folds the bands, so the next band can be the same one, brought from another wavevector.", "The remaining notes are on the crystal's structure and ground state.", "The magnetic order is undecided, since the lowest states are too close to rank with confidence.", "The gap depends on the order: in r²SCAN+U+rVV10 and on the same k-points, another state, with a net moment of 15.0 μB per formula unit, has a gap that is 0.05 eV narrower."]}, "run_times": {"this_property": ["r²SCAN+U+rVV10 single point with band energies, 8 runs (26 atoms, 64 k-points, spin-polarised): from 24 s (bands at 1 k-point) to 3.6 min (bands at 160 k-points) on 16 vCPUs (Intel Xeon), summing to 18 min.", "BoltzTraP2, band interpolation and Boltzmann transport (26 atoms, 20 bands, 341 irreducible k-points): 6 s on 4 vCPUs (AMD EPYC).", "Together these used 4.8 vCPU-hours."]}}